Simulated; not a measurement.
{"subject": "Diffusion of one Cu adatom on bare α-quartz SiO₂(0001), closed by siloxane bridges", "series": ["Adatoms on bare α-quartz SiO₂(0001), closed by siloxane bridges, in which the adatom changes", "Cu adatoms on bare faces of compounds and semiconductors, in which the substrate changes"], "substrate": "The cell has H₁₄O₇₇Si₃₅ and one adatom, in 12.88 × 12.88 Å at 120°, and is 23.4 Å high. The slab was cut from the bulk crystal, with five planes of Si. Its lowest layers are held at the bulk's places, and their cut bonds are capped with OH. Its top was annealed with the learned potential PET-MAD-S 1.6, and r²SCAN+rVV10 then chose among several forms. Its lattice constants are r²SCAN+rVV10's. Its highest filled level lies at its back. The clean slab was relaxed in each semilocal method, also from one random shake, which found nothing lower by over 0.02 eV.", "method": {"r²SCAN+rVV10": "Plane-wave PAW in the DFT code, with a cutoff of 570 eV (the middle of a smooth one), 2 × 2 k-points centred on Γ, Gaussian smearing of 0.01 eV extrapolated to zero, and a dipole correction. Spin is collinear, with a free moment. Each site and saddle is converged to 0.03 eV/Å on DFT's own forces, and each saddle's DFT curvature along its path is negative or nearly zero, unless a doubt says otherwise. Forces had an SCF tolerance of 1e-6 eV an atom, which is looser than the default. Each energy had the default, and the program's search for lower electronic states.", "rev-vdW-DF2": "Converged in the same way in the same cell, with a cutoff of 510 eV. r²SCAN+rVV10's points didn't give its barriers, so it had a search of its own, from those paths.", "PBEsol": "Converged in the same way in the same cell, with a cutoff of 510 eV. r²SCAN+rVV10's points didn't give its barriers, so it had a search of its own, from those paths.", "HSE06+D3(BJ)": "Single points on r²SCAN+rVV10's structures, at 510 eV, with the search for lower electronic states. D3 has its published weights, under which its coefficients can jump along a path, so the barriers are HSE06's without it. Only each route's highest saddle was repeated.", "search": "The learned potential PET-MAD-S v1.6.0 and then PET-OMat-S v1.0.0, corrected to this case's 173 r²SCAN+rVV10 points, proposed the structures. From 18 unlike places it found 3 sites and traced 9 paths between sites. Exchange with the surface's atoms isn't covered. Every energy here is DFT's, but which sites a saddle joins, and the stability of each point in other directions, rest on that corrected potential. Routes that stop at a minimum beneath the surface weren't sought.", "left_out": "The energies have no zero-point or thermal part, and no spin–orbit coupling. The cell is neutral, and the surface has no defects but those named."}, "known_errors": ["Against 87 measured barriers on flat faces, mostly of metals, r²SCAN+rVV10's median error is 26% (0.08 eV), more often too high than too low, which misses our mark of 20%. Between cases that share an adatom or a substrate and differ by over 0.1 eV, it has the right order in 169 of 186 pairs, with a mean error of 47% of the mean difference. The measurements have errors too, and those of different laboratories sometimes differ severalfold. Only 9 of them aren't on metals (Ge(001), Si(001), TiO2(110), graphene), and there the median error is 31% (0.09 eV), or 26% in PBEsol.", "Against 26 measured adsorption energies of metal atoms, nearly all on metals, r²SCAN+rVV10's median error is 26% (0.53 eV; always guessing the measured median gives 15%), and it binds too strongly in 21. That misses our mark of 10%.", "A harder search from other starts, begun on another potential, was made for 19 random cases of this sort (4 slower ones, on the less symmetric faces above all, had not ended, and may do worse). It changed 1 of 18 barriers by over 0.03 eV (+0.12 eV), and 3 more had a value in only one of the searches. Rearranged structures are only met by chance, and it met one over 0.1 eV below the usual search's lowest in 4 of those cases. In one its lowest site was 0.1 eV (3%) lower.", "Thicker or wider slabs of this sort weren't tried with an adatom."], "meanings": "An adsorption energy is from the clean slab and the free atom, and is negative where the atom binds. A barrier for hopping is the highest saddle on the lowest route that was found from the adatom's lowest site to a copy of it, less that site's energy. A structure counts as rearranged, and not as a site, if an atom of the slab has left its place, or if the adatom lies over 2 Å below where it would touch the slab from above (by covalent radii).", "doubts": ["Some of these results are doubtful; see the notes after them."], "energies_eV": {"barrier for hopping, in the easiest direction": {"r²SCAN+rVV10": 0.092, "rev-vdW-DF2": 0.026, "PBEsol": 0.061}, "barrier for hopping, in any other direction": {"r²SCAN+rVV10": 0.095, "PBEsol": 0.061}, "adsorption energy": {"r²SCAN+rVV10": -0.259, "rev-vdW-DF2": -0.133, "PBEsol": -0.104}}, "not_found": ["HSE06 has no barrier for hopping in the easiest direction, as it puts the saddle's structure 0.079 eV below the site's.", "rev-vdW-DF2 has no barrier for hopping in any other direction, as it didn't converge on a saddle at the top of the path.", "HSE06 has no barrier for hopping in any other direction, as it puts the saddle's structure 0.032 eV below the site's.", "The adsorption energy isn't given in HSE06+D3(BJ), as it puts a saddle's structure at least 0.08 eV below the site's."], "agreement_between_methods": ["The barrier for hopping spans 0.066 eV among these 3 methods, or 111% of their mean size.", "The adsorption energy spans 0.155 eV among these 3 methods, or 94% of their mean size.", "In r²SCAN+rVV10 the saddle that is given here for another direction is the lower one, so there it gives the easiest direction's barrier.", "They agree on the sign of each energy that more than one of them gives."], "rates_per_second": {"about": "At 25, 100, 250 and 400 °C, for crossing one copy of that saddle from the site that its barrier counts from, by transition-state theory with no tunnelling or recrossing. The prefactors haven't been checked against measurements, and an error of 0.1 eV in a barrier changes a rate 49-fold at 25 °C and 5.6-fold at 400 °C.", "hopping, in the easiest direction": {"prefactor": "6.2e12, 7.8e12, 1.1e13, 1.4e13 (assumed to be kT/h, so these rates may be tenfold off or more)", "note": "The barrier is under 3 kT from 25 °C in rev-vdW-DF2 and PBEsol, and from 100 °C in r²SCAN+rVV10. The motion is then no longer by separate hops, and the rate is only a scale.", "r²SCAN+rVV10": "1.7e11, 4.4e11, 1.4e12, 2.9e12", "rev-vdW-DF2": "2.3e12, 3.5e12, 6.1e12, 9.0e12", "PBEsol": "5.8e11, 1.2e12, 2.8e12, 4.9e12", "fastest_over_slowest": "13, 7.8, 4.3, 3.1"}, "hopping, in any other direction": {"prefactor": "6.2e12, 7.8e12, 1.1e13, 1.4e13 (assumed to be kT/h, so these rates may be tenfold off or more)", "note": "The barrier is under 3 kT from 25 °C in PBEsol, and from 100 °C in r²SCAN+rVV10. The motion is then no longer by separate hops, and the rate is only a scale.", "r²SCAN+rVV10": "1.5e11, 4.1e11, 1.3e12, 2.7e12", "PBEsol": "5.8e11, 1.2e12, 2.8e12, 4.9e12", "fastest_over_slowest": "3.8, 2.9, 2.1, 1.8"}}, "routes_in_r²SCAN+rVV10": {"barrier for hopping, in the easiest direction": "On the corrected potential the route has 3 moves, of 1.8, 3.6 and 1.6 Å, and advances by (3.7, 3.2) Å.", "barrier for hopping, in any other direction": "On the corrected potential the route has 2 moves, of 3.5 and 1.6 Å, and advances by (0.9, -4.8) Å."}, "sites_and_saddles_in_r²SCAN+rVV10": {"lowest site": {"nearest_neighbours_A": "1 O at 2.19", "height_over_the_clean_slab's_outermost_atom_A": 1.99, "most_displaced_atom_of_the_slab": "Si, by 0.02 Å", "adatom's_Bader_charge_e": 0.03, "adatom's_Hirshfeld_moment_muB": 0.85, "cell's_moment_muB": 1.0, "highest_filled_and_lowest_empty_level_at_the_sampled_k_points_from_the_vacuum_eV": {"r²SCAN+rVV10": [-4.55, -3.09], "HSE06+D3(BJ)": [-4.44, -2.68]}, "atoms_around_the_adatom_A": "Cu 0.00 0.00 0.00; O 0.14 -0.88 -2.00; O 1.20 2.19 -2.08; Si 1.61 -1.17 -2.63; Si -1.14 -1.66 -2.65; O -1.96 1.57 -2.22; O -2.48 -1.00 -2.08; O 2.63 -0.01 -2.23; O 2.12 -2.59 -2.08; Si 2.56 1.54 -2.64; Si -3.01 0.42 -2.62; O -1.04 -3.20 -2.23"}, "saddle of the hop in the easiest direction": {"energy_over_the_lowest_site_eV": 0.095, "nearest_neighbours_A": "1 O at 2.92, 1 O at 3.12, 1 O at 3.13, 1 Si at 3.45, 1 Si at 3.58", "height_over_the_clean_slab's_outermost_atom_A": 2.46, "most_displaced_atom_of_the_slab": "O, by 0.01 Å", "adatom's_Bader_charge_e": 0.04, "adatom's_Hirshfeld_moment_muB": 0.88, "cell's_moment_muB": 1.0, "highest_filled_and_lowest_empty_level_at_the_sampled_k_points_from_the_vacuum_eV": {"r²SCAN+rVV10": [-4.9, -3.45], "HSE06+D3(BJ)": [-4.89, -3.03]}, "adatom's_rough_share_of_the_motion_along_the_path": 0.94, "atoms_around_the_adatom_A": "Cu 0.00 0.00 0.00; O -0.96 -1.06 -2.54; O 1.66 -0.95 -2.47; O -0.45 1.52 -2.70; Si -1.49 0.36 -3.09; Si 0.39 -1.72 -3.11; O -2.94 0.64 -2.46"}, "saddle of the hop in another direction": {"energy_over_the_lowest_site_eV": 0.092, "nearest_neighbours_A": "1 O at 2.59, 2 O at 3.09, 1 Si at 3.30, 1 Si at 3.37", "height_over_the_clean_slab's_outermost_atom_A": 2.32, "most_displaced_atom_of_the_slab": "O, by 0.02 Å", "adatom's_Bader_charge_e": 0.04, "adatom's_Hirshfeld_moment_muB": 0.86, "cell's_moment_muB": 1.0, "highest_filled_and_lowest_empty_level_at_the_sampled_k_points_from_the_vacuum_eV": {"r²SCAN+rVV10": [-4.86, -3.33], "HSE06+D3(BJ)": [-4.75, -2.91]}, "adatom's_rough_share_of_the_motion_along_the_path": 0.97, "atoms_around_the_adatom_A": "Cu 0.00 0.00 0.00; O -0.10 1.16 -2.31; O -1.29 -1.14 -2.56; O 1.88 -0.53 -2.40; Si -1.38 0.41 -2.97; Si 1.36 0.90 -2.95; O -2.72 1.07 -2.40; O 2.39 2.05 -2.54"}, "other site 1": {"energy_over_the_lowest_site_eV": 0.019, "nearest_neighbours_A": "1 O at 2.24", "height_over_the_clean_slab's_outermost_atom_A": 1.98, "most_displaced_atom_of_the_slab": "Si, by 0.01 Å", "adatom's_Bader_charge_e": 0.04, "adatom's_Hirshfeld_moment_muB": 0.85, "cell's_moment_muB": 1.0, "highest_filled_and_lowest_empty_level_at_the_sampled_k_points_from_the_vacuum_eV": {"r²SCAN+rVV10": [-4.58, -3.12]}, "atoms_around_the_adatom_A": "Cu 0.00 0.00 0.00; O 0.64 0.62 -2.06; O -0.41 -2.46 -1.98; Si 2.01 -0.04 -2.62; Si 0.12 2.05 -2.61; O -1.33 2.32 -1.98; O -2.52 0.01 -2.21; O 2.08 -1.59 -2.21; O 3.27 0.73 -1.98; Si 1.05 -2.75 -2.61; Si -2.60 1.56 -2.62; O 1.16 3.19 -2.20"}, "other site 2": {"energy_over_the_lowest_site_eV": 0.036, "nearest_neighbours_A": "1 O at 2.37, 1 O at 3.11, 1 O at 3.16, 1 O at 3.30, 1 Si at 3.34, 1 O at 3.35, 1 Si at 3.36", "height_over_the_clean_slab's_outermost_atom_A": 1.94, "most_displaced_atom_of_the_slab": "O, by 0.01 Å", "adatom's_Bader_charge_e": 0.05, "adatom's_Hirshfeld_moment_muB": 0.84, "cell's_moment_muB": 1.0, "highest_filled_and_lowest_empty_level_at_the_sampled_k_points_from_the_vacuum_eV": {"r²SCAN+rVV10": [-4.65, -3.17]}, "atoms_around_the_adatom_A": "Cu 0.00 0.00 0.00; O -0.93 0.34 -2.16; O 1.17 -2.12 -1.94; O 2.23 0.96 -2.03; O 0.26 2.66 -1.94; Si -1.98 -0.82 -2.57; O -1.45 -2.24 -2.03; Si -1.02 1.90 -2.58; Si -0.10 -2.89 -2.58; Si 1.71 2.38 -2.57; O -3.43 -0.53 -1.94; O -2.37 2.55 -2.02"}}, "in_the_other_searches": {"rev-vdW-DF2": {"lowest site": {"nearest_neighbours_A": "1 O at 3.11, 1 O at 3.22, 1 O at 3.31, 1 O at 3.95, 1 O at 3.97, 1 O at 4.08", "size_of_the_adatom's_moment_muB": 0.88}, "saddle of the easiest hop": {"nearest_neighbours_A": "1 O at 3.23, 1 O at 3.58, 1 Si at 3.73, 1 O at 3.85, 1 O at 3.96, 1 Si at 4.03", "size_of_the_adatom's_moment_muB": 0.9}}, "PBEsol": {"lowest site": {"nearest_neighbours_A": "1 O at 2.16", "size_of_the_adatom's_moment_muB": 0.83}, "saddle of the easiest hop": {"nearest_neighbours_A": "1 O at 3.05, 1 O at 3.24, 1 Si at 3.40", "size_of_the_adatom's_moment_muB": 0.89}}}, "clean_surface": {"band_edges_on_a_Γ_centred_3x3_mesh_from_the_vacuum_eV": {"r²SCAN+rVV10": [-8.75, -2.25], "HSE06+D3(BJ)": [-9.68, -1.99]}, "the_same_at_the_k_points_of_the_adatom's_runs,_which_can_miss_the_edges": {"r²SCAN+rVV10": [-8.75, -2.25], "HSE06+D3(BJ)": [-9.68, -1.99]}}, "free_atom": {"moment_muB": {"r²SCAN+rVV10": 1.0, "rev-vdW-DF2": 1.0, "PBEsol": 1.0, "HSE06+D3(BJ)": 1.0}}, "notes_on_the_results": {"doubts": ["The search in rev-vdW-DF2 and PBEsol ended with a site or path that DFT hadn't converged and that might change a barrier.", "In PBEsol the routes are those of an earlier round of the search. The last round's corrected potential lost one of them, or put its site or top at a point that DFT hadn't converged, within 0.1 eV."]}, "run_times": ["r²SCAN+rVV10 relaxation of a clean slab (126 atoms): 133 s on 16 vCPUs (AMD EPYC).", "search for sites and paths on the learned potential PET-MAD-S v1.6.0 (127 atoms): 1,880 s on 8 vCPUs (AMD EPYC).", "r²SCAN+rVV10 single points that steer the search in the DFT code, 32 runs (127 atoms): 55 to 205 s each on 16 vCPUs (AMD EPYC).", "search for sites and paths on the learned potential PET-OMat-S v1.0.0, corrected to the DFT points so far, 13 runs (127 atoms): 1,318 to 4,155 s each on 8 vCPUs (AMD EPYC).", "r²SCAN+rVV10 points that settle a minimum, and its search for lower states, in the DFT code, 3 runs (127 atoms): 216 to 641 s each on 16 vCPUs (AMD EPYC).", "r²SCAN+rVV10 points that settle a saddle, and its search for lower states, in the DFT code, 12 runs (127 atoms): 166 to 929 s each on 16 vCPUs (AMD EPYC).", "r²SCAN+rVV10 single point of a clean slab, with the search for lower states, in the DFT code (126 atoms): 94 s on 16 vCPUs (AMD EPYC).", "r²SCAN+rVV10 states of a free atom in the DFT code (1 atoms): 40 s on 8 vCPUs (AMD EPYC).", "r²SCAN+rVV10 single point of a clean slab, for its band edges, in the DFT code (126 atoms): 9 s on one H200.", "r²SCAN+rVV10 single points for the adatom's vibrations in the DFT code, 3 runs (127 atoms): 322 to 392 s each on 16 vCPUs (AMD EPYC).", "rev-vdW-DF2 relaxation of a clean slab, 2 runs (126 atoms): 51 to 111 s each on 16 vCPUs (AMD EPYC).", "rev-vdW-DF2 single point of a clean slab, with the search for lower states, in the DFT code (126 atoms): 117 s on 16 vCPUs (AMD EPYC).", "rev-vdW-DF2 states of a free atom in the DFT code (1 atoms): 20 s on 8 vCPUs (AMD EPYC).", "rev-vdW-DF2 points that settle a minimum, and its search for lower states, in the DFT code, 13 runs (127 atoms): 205 to 1,032 s each on 16 vCPUs (AMD EPYC, Intel Xeon).", "rev-vdW-DF2 points that settle a saddle, and its search for lower states, in the DFT code, 36 runs (127 atoms): 150 to 2,999 s each on 16 vCPUs (AMD EPYC, Intel Xeon).", "rev-vdW-DF2 single points that steer the search in the DFT code, 28 runs (127 atoms): 74 to 168 s each on 16 vCPUs (AMD EPYC).", "search for sites and paths on the learned potential PET-OMat-S v1.0.0, corrected to the DFT points so far, 23 runs (127 atoms): 689 to 2,875 s each on 16 vCPUs (AMD EPYC, Intel Xeon).", "PBEsol relaxation of a clean slab, 2 runs (126 atoms): 35 to 86 s each on 16 vCPUs (AMD EPYC).", "PBEsol single point of a clean slab, with the search for lower states, in the DFT code (126 atoms): 106 s on 16 vCPUs (AMD EPYC).", "PBEsol states of a free atom in the DFT code (1 atoms): 11 s on 8 vCPUs (AMD EPYC).", "PBEsol points that settle a minimum, and its search for lower states, in the DFT code, 8 runs (127 atoms): 221 to 708 s each on 16 vCPUs (AMD EPYC).", "PBEsol points that settle a saddle, and its search for lower states, in the DFT code, 41 runs (127 atoms): 170 to 1,546 s each on 16 vCPUs (AMD EPYC, Intel Xeon).", "PBEsol single points that steer the search in the DFT code, 28 runs (127 atoms): 57 to 140 s each on 16 vCPUs (AMD EPYC).", "HSE06+D3(BJ) single point of a clean slab, with the search for lower states, in the DFT code (126 atoms): 33 s on one H200.", "HSE06+D3(BJ) states of a free atom in the DFT code (1 atoms): 29 s on 8 vCPUs (AMD EPYC).", "HSE06+D3(BJ) single point of a clean slab, for its band edges, in the DFT code (126 atoms): 13 s on one H100.", "HSE06+D3(BJ) single points, with the search for lower states, in the DFT code (127 atoms): 103 s on one H100."]}